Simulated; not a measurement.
{"formula": "YCuZn", "space_group": "Pnma", "property": "Bader charges", "method": {"name": "r²SCAN, with Bader's analysis of the density", "program": "our DFT code", "known_error": "In our tests on over 100 crystals, our DFT code's and VASP's mean charges of an element differed by 0.01 e in the median, and by about 0.3 e at most, in perchlorates, where our DFT code's match a calculation with all the electrons."}, "notes": ["A Bader charge is not an oxidation state: in a salt it's usually smaller, and in an alloy it also counts how the atoms share the space.", "Our own script averages the atoms' charges, and gives any maximum of the density on a bond between two like atoms of a non-metal or metalloid to those atoms.", "Electrons between the atoms, as in an electride, count as an atom's unless the density has a maximum there."], "structure": {"cell": {"a": 6.977, "b": 4.375, "c": 7.288}, "sites": [["Y", "4c", 0.012, 0.25, 0.2032], ["Cu", "4c", 0.2978, 0.25, 0.9129], ["Zn", "4c", 0.1855, 0.25, 0.5822]], "relaxed_in": "r²SCAN", "starting_structure": "a calculated one from the Alexandria database"}, "values": {"mean_charges_e": {"Y": 1.62, "Cu": -0.97, "Zn": -0.65}, "mean_basin_volumes_Å3": {"Y": 16.2, "Cu": 20.0, "Zn": 19.4}}, "ground_state": {"method": "r²SCAN", "program": "our DFT code", "energy_above_hull_meV_per_atom": 1, "magnetic_order": "none"}, "run_times": {"this_property": ["Our DFT code, r²SCAN single point with Bader charges (12 atoms, 400 k-points): 18 s on 16 vCPUs (Intel Xeon)."]}}